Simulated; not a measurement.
{"formula": "BaGa(PO4)2", "space_group": "P-3", "property": "magnetic ground state among collinear orders", "method": {"name": "r²SCAN", "program": "dft", "known_error": "On oxides and halides that come out as metals without a U in our tests, it told rightly whether a magnet has a net moment or is an antiferromagnet in 25 of 44, and gave moments to 32 of 38 that have no magnetic order. Its competing phases and elements may have used any of our builds. Put on one zero, their energies agreed within 0.13 meV per atom in nine of ten, but about one magnetic run in fifty ended in another state."}, "notes": ["The moments are spins alone, and a site's is that within a sphere whose radius is about 0.4 of its atom's shortest bond.", "A label such as O1 counts that element's sites, in the structure's order.", "r²SCAN can give a metal moments that are too large, or that the real one lacks, and can choose the wrong order."], "caution": "Some of these results are doubtful; see the notes after them.", "values": {"magnetic_order": "ferromagnetic", "kind_of_order_is_decided_in_this_method": true, "net_moment_μB_per_formula_unit": 1.0, "magnetisation_T": 0.073, "site_moments_μB": {"O1": 0.18, "O2": 0.07}, "spin_polarisation_at_fermi_level_percent": -100, "whole_band_gap_of_the_insulating_spin_eV": 6.37, "list_of_orders": [{"order": "parallel spins", "energy_meV_per_magnetic_atom": 0}, {"order": "spins opposed in none of the O1–O1 pairs at 3.07 Å and all at 6.96 Å", "energy_meV_per_magnetic_atom": 18.8}, {"order": "spins opposed in 1/6 of the O1–O1 pairs at 3.07 Å and 5/6 at 6.96 Å (0.2 μB on only half of the O)", "energy_meV_per_magnetic_atom": 19.9}, {"order": "no moments", "energy_meV_per_magnetic_atom": 29}]}, "structure": {"cell": {"a": 4.971, "c": 7.429}, "sites": [["Ba", "1a", 0, 0, 0], ["Ga", "1b", 0, 0, 0.5], ["P", "2d", "1/3", "2/3", 0.2809], ["O", "2d", "1/3", "2/3", 0.0733], ["O", "6g", 0.0808, 0.3425, 0.3403]], "relaxed_in": "r²SCAN", "starting_structure": "a calculated one from the Alexandria database"}, "ground_state": {"method": "r²SCAN", "program": "dft", "energy_above_hull_meV_per_atom": 84}, "notes_on_the_results": {"notes": ["By their coarse meshes of k-points, the list's energies can be several meV off.", "The polarisation is averaged over about 0.1 eV, and is negative since it favours the minority spin.", "This is the lowest state found from ten collinear starts. The list's distances and energies, per magnetic atom, are from rougher runs with fewer k-points, on the structure relaxed from parallel spins. With the two compared states relaxed and with the full k-points, the best other state lies 18.8 meV per magnetic atom higher. The atoms that count as magnetic here are 1/4 of the O.", "The ground state's Fermi level lies about 0.3 eV below a gap of about 5.9 eV, with 1 hole between them for every 12 atoms. It is a half-metal, with its gap in the majority spin. The crystal's carriers and moments are those of holes in its anions' p bands. A functional without exact exchange spreads such holes too far, and so can a hybrid on the same symmetric structure. A real crystal would probably trap them, on single anions or in bonds between two, and not be a magnetic metal."]}}